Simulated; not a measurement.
{"formula": "Pd2B", "space_group": "Pnnm", "property": "Seebeck coefficient against doping and temperature", "of": {"carriers": "holes"}, "method": {"name": "Boltzmann equation at a constant relaxation time, on r²SCAN's bands with spin–orbit coupling", "program": "The DFT code and BoltzTraP2 26.3.1", "known_error": "In our tests on six undoped semimetals at 300 K, it had the wrong sign in four, and missed the measured coefficients by 9 to 177 μV/K. In later tests with the DFT code on ScAs and WSi₂, whose bands overlap by over 1 eV, it had the right signs, and missed their small coefficients by up to 7 μV/K. Our only test on a doped crystal whose bands overlap by over 0.1 eV in r²SCAN was Cu₃SbSe₄, which is really a semiconductor, and there it missed measured coefficients by up to 340 μV/K."}, "notes": ["Each mass is that of one parabolic band with as many holes and the same conductivity or Seebeck coefficient. Those are of the holes alone, and count the undoped crystal's own among them.", "The values without an axis are for grains of all orientations side by side.", "While one sign of carrier conducts, the coefficient depends on how the relaxation time changes with energy, and not on its length. The second set of values has scattering in proportion to the density of states, which in doped crystals missed measurements by more, nearly always falling short, and sometimes had the wrong sign. Among undoped semimetals it had the measured sign in CoSi, NbP, NbAs, TaAs and ScAs, but on r²SCAN's bands not in Fe₂VAl.", "Doping only moves the Fermi level in the static crystal's bands, which is crude at 10²¹ per cm³. Phonon drag and polarons are left out, and whether the crystal can be so doped or so heated isn't calculated."], "caution": "Some of these results are doubtful; see the notes after them.", "values": {"seebeck_coefficient_microvolt_per_K": null}, "structure": {"cell": {"a": 4.701, "b": 5.147, "c": 3.145}, "sites": [["Pd", "4g", 0.2547, 0.3437, 0], ["B", "2a", 0, 0, 0]], "relaxed_in": "r²SCAN", "starting_structure": "a measured one from the Crystallography Open Database"}, "ground_state": {"method": "r²SCAN", "program": "dft", "energy_above_hull_meV_per_atom": 0, "magnetic_order": "none"}, "notes_on_the_results": {"notes": ["The interpolation puts a band edge 102 meV beyond every calculated level, which is more than our check allows. So the figures are only a guide, and aren't counted as this crystal's values.", "The undoped crystal's own electrons and holes change the coefficient by 10 μV/K or more up to 10²¹ per cm³ at 300 K, up to 10²¹ at 600 K and up to 10²¹ at 900 K, and the second set's often at heavier doping and lower temperature too. Those values hang on the overlap, and on giving electrons and holes the same relaxation time. r²SCAN can close a real gap.", "The bands have an overlap of 3.24 eV, against an overlap of 3.18 eV without spin–orbit coupling. A narrow gap or an overlap can change much with the method, and these results with it.", "Within 0.3 eV of their top, the valence bands have maxima at the zone-boundary point k = (0, 0, 0.5) (one valley), at a point near k = (0, 0.5, 0.26) (2 valleys, 0.13 eV lower) and at a point near k = (0, 0.5, 0.18) (2 valleys, 0.16 eV lower). Here k is in the reciprocal axes of the conventional cell. Valleys with a barrier of under 15 meV between them count as one.", "BoltzTraP2 interpolated the bands from 602 k-points that symmetry leaves distinct, and misses further points in and around the overlap by about 11 meV.", "If the real crystal has a gap, even HSE06 may leave it too narrow or closed, since the structure was relaxed without one, which can move the bonds that set it.", "The undoped values hang on the overlap, and the coefficient above all on the assumption that electrons and holes have the same relaxation time.", "The highest power factor is sought among the dopings of 10¹⁷ to 10²¹ per cm³ that give the coefficient the carriers' own sign, and leave the Fermi level within 0.5 eV of the overlap. At 600 and 900 K it is still rising at one of those limits. At 300, 600 and 900 K its coefficient is under 100 μV/K in size, so the carriers' own conduction of heat would leave a poor thermoelectric."]}, "run_times": {"this_property": ["r²SCAN+SOC single point with band energies, 3 runs (6 atoms, 700 k-points): from 13 s (bands at 100 k-points) to 19 s (bands at 246 k-points) on 16 vCPUs (AMD EPYC), summing to 45 s.", "BoltzTraP2, band interpolation and Boltzmann transport (6 atoms, 16 bands, 602 irreducible k-points): 14 s on 4 vCPUs (Intel Xeon).", "BoltzTraP2, band interpolation and search for valleys (6 atoms, 16 bands, 602 irreducible k-points): 6 s on 4 vCPUs (Intel Xeon).", "Together these used 13 vCPU-minutes."]}}